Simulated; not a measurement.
{"formula": "La2NiRhO6", "space_group": "C2/m", "property": "electric field gradients and quadrupole couplings", "method": {"name": "r²SCAN+U (U = 2.4 eV on Ni)", "program": "our DFT code", "known_error": "In our tests on 74 crystals, none a known magnet or with a U, 83 quadrupole couplings lay typically 10% from the measured ones, but small ones can be far off, and in four salts with nearly degenerate d orbitals Fe's Mössbauer splittings were mostly 1.6 to 3 times too large."}, "notes": ["The gradients are for atoms at rest. Vzz is the tensor's principal value of largest size. A coupling is the size of eQVzz/h, for the isotope's tabulated quadrupole moment Q (Stone, IAEA, INDC(NDS)-0833, 2021). A site's number counts its element's sites in the structure's order.", "The gradient at Ni is less sure than the known error says. In our repeats of gradients over 0.3 × 10²¹ V/m² that passed our other checks, our DFT code's and VASP's sizes differed by over a quarter at 17 of 48 sites of Ni and 12 of 44 of Ir, against 4% of all others.", "The gradients are those of the magnetic state, whose order, uneven filling of the orbitals or slight distortion can give a site a gradient or an asymmetry that the structure's symmetry forbids. Where it makes a site's atoms differ, the largest is given. An NQR line leaves out the hyperfine field of that order, which would split it.", "The remaining notes are on the crystal's structure and ground state.", "r²SCAN+U can choose the wrong magnetic order, or give one to a crystal that really has none."], "caution": "Some of these results are doubtful; see the notes after them.", "values": {"sites": {"La": {"Vzz_1e21_V_per_m2": 14.0, "asymmetry": 0.93, "Vzz_axis": "at 89° to its shortest bond (to O)", "isotope": "139La", "quadrupole_coupling_size_MHz": 69.5, "highest_NQR_line_MHz": 13.5}, "Ni": {"Vzz_1e21_V_per_m2": 0.23, "asymmetry": 0.42, "isotope": "61Ni", "quadrupole_coupling_size_MHz": 0.897, "highest_NQR_line_MHz": 0.461}, "Rh": {"Vzz_1e21_V_per_m2": -17.0, "asymmetry": 0.02}, "O1": {"Vzz_1e21_V_per_m2": 9.78, "asymmetry": 0.09, "isotope": "17O", "quadrupole_coupling_size_MHz": 6.05, "highest_NQR_line_MHz": 1.81}, "O2": {"Vzz_1e21_V_per_m2": 8.12, "asymmetry": 0.44, "isotope": "17O", "quadrupole_coupling_size_MHz": 5.02, "highest_NQR_line_MHz": 1.46}}}, "structure": {"cell": {"a": 9.726, "b": 5.464, "c": 5.611, "beta": 124.9}, "sites": [["La", "4i", 0.2508, 0, 0.7438], ["Ni", "2a", 0, 0, 0], ["Rh", "2d", 0, 0.5, 0.5], ["O", "4i", 0.2513, 0, 0.1628], ["O", "8j", 0.0512, 0.2509, 0.307]], "relaxed_in": "r²SCAN+U (U = 2.4 eV on Ni)", "starting_structure": "a calculated one from the Open Quantum Materials Database"}, "ground_state": {"method": "r²SCAN+U", "program": "our DFT code", "energy_above_hull_meV_per_atom": 10, "magnetic_order": "ferromagnetic", "kind_of_order_is_decided_in_this_method": false}, "notes_on_the_results": {"notes": ["At Ni, Rh, O1 and O2, a coarser mesh of k-points may change the gradient by up to a quarter, or by 0.04 × 10²¹ V/m² where it is small.", "Where the asymmetry is near 1, Vzz's sign and axis say little.", "The remaining notes are on the crystal's structure and ground state.", "The crystal's relaxation began in space group R-3 with 10 atoms in the primitive cell, and didn't keep that symmetry.", "The crystal lies 10 meV per atom above another structure of this formula, one from the Materials Project in space group P2_1/c.", "The magnetic order is undecided, since the lowest states are too close to rank with confidence.", "The electrons with a U may settle in several states, and this is the lowest that a search found in this cell.", "The crystal comes out as a metal with its U, which suits insulators: a U favours moments, and an order of charges or orbitals that would open a gap can be missed.", "The ground state leaves out spin–orbit coupling, which is strong on Rh, and can change or remove the moments, and with them the order and any gap."]}, "run_times": {"this_property": ["Our DFT code, r²SCAN+U single point with electric field gradients, 2 runs (40 atoms, spin-polarised): 3.1 min (108 k-points) and 11 min (210 k-points) on 16 vCPUs (AMD EPYC)."]}}